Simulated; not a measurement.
{"formula": "KPdPS4", "space_group": "P4_2/mnm", "property": "surface energy and band edges", "of": {"face": "(0 0 1)", "termination": "half a plane of K, with S at 1.01 Å beneath it as cut"}, "method": {"name": "r²SCAN+rVV10 on a slab, with HSE06 for the band edges that are marked so", "program": "dft", "known_error": "In our tests on ten faces, ionisation energies were on average 0.4 eV off in HSE06 and 0.8 in r²SCAN, and up to 1.1 and 1.7 too low (MgO), and seven faces' affinities 0.3 and 0.4 eV off on average, and up to 0.9 and 1.2; the surface energy is untested."}, "notes": ["The cut leaves half of one plane on each side, and a face that ends in a whole plane can have very different values.", "The cut breaks 10.9 K–S (3.25 to 3.45 Å) bonds per nm², for the two new faces together.", "The slab is bare and stoichiometric. A learned potential (PET-OMat) chose its cut and starting positions, from which r²SCAN+rVV10 relaxed it, with its middle held. A reconstruction may have been missed.", "The remaining notes are on the crystal's structure and ground state.", "A real form can lie above another if it is made at high pressure or temperature. DFT can also misrank two forms, as r²SCAN puts rutile above anatase, and hcp Co above bcc.", "The gap in r²SCAN+rVV10 is typically 20 to 30% too narrow, by our tests."], "structure": {"cell": {"a": 8.573, "c": 10.378}, "sites": [["K", "4d", 0, 0.5, 0.25], ["Pd", "2a", 0, 0, 0], ["Pd", "2b", 0, 0, 0.5], ["P", "4f", 0.2492, 0.2492, 0], ["S", "8i", 0.2288, 0.4873, 0], ["S", "8j", 0.1426, 0.1426, 0.1524]], "relaxed_in": "r²SCAN+rVV10", "starting_structure": "a calculated one from the Materials Project", "slab": {"atoms": 56, "thickness_A": 20.8, "surface_cell": {"a": 8.57, "b": 8.57, "gamma": 90.0}}}, "values": {"surface_energy_J_per_m2": 0.25, "ionisation_energy_eV": 4.24, "electron_affinity_eV": 2.6, "ionisation_energy_hse06_eV": 4.85, "electron_affinity_hse06_eV": 2.21, "gap_at_face_eV": 1.65, "tensile_surface_stress_averaged_over_directions_N_per_m": -0.1, "outer_atoms_move_out_from_slab_middle_A": {"K": -0.26}}, "ground_state": {"method": "r²SCAN+rVV10", "program": "dft", "energy_above_hull_meV_per_atom": 8, "magnetic_order": "none"}, "notes_on_the_results": {"notes": ["The remaining notes are on the crystal's structure and ground state.", "The crystal lies 8 meV per atom above another structure of this formula, one from OQMD in space group I4/mcm."]}, "run_times": {"this_property": ["The learned potential PET-OMat, first guess at the structure, which DFT may not use (28 atoms): 8 s on 4 vCPUs (AMD EPYC).", "The learned potential PET-OMat, screening and relaxations of candidate slabs, 3 runs (at most 128 atoms): from 80 s (1 face) to 7.3 min (12 faces) on 16 vCPUs, summing to 11 min.", "r²SCAN+rVV10 relaxation in a fixed cell, 12 runs (cell with vacuum): from 11 s (28 atoms, 4 k-points, 5 steps) to 9.0 min (140 atoms, 10 k-points, 6 steps) on 16 vCPUs, summing to 33 min.", "r²SCAN+rVV10 single point, 15 runs: from 16 s (28 atoms, 9 k-points, cell with vacuum) to 10 min (140 atoms, 21 k-points, cell with vacuum) on 16 vCPUs, summing to 34 min.", "r²SCAN+rVV10 single point, 2 runs (28 atoms): 27 s (3×3×3 k-mesh) and 34 s (4 k-points, cell with vacuum) on 4 vCPUs (Intel Xeon).", "r²SCAN+rVV10 single point with band energies, 4 runs (cell with vacuum): from 79 s (56 atoms, 9 k-points, bands at 16 k-points) to 16 min (140 atoms, 21 k-points, bands at 10 k-points) on 16 vCPUs (Intel Xeon), summing to 34 min.", "r²SCAN+rVV10 single point with band energies, 2 runs (28 atoms, bands at 1 k-point): 26 s (8 k-points) and 46 s (3×3×3 k-mesh) on 4 vCPUs (Intel Xeon).", "HSE06 single point with band energies (28 atoms, 3×3×3 k-mesh, bands at 2 k-points): 54 s on 32 vCPUs (Intel Xeon).", "HSE06 single point, 4 runs (cell with vacuum): from 51 s (28 atoms, 4 k-points) to 9.2 min (84 atoms, 4 k-points) on 16 vCPUs, summing to 24 min.", "Together these used 37 vCPU-hours.", "These runs were for 5 cuts of its faces together."]}}